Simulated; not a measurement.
{"material": "amorphous Hf₃₆Ta₃₃Si₃₁ oxide", "nominal_atomic_percent": {"Hf": 11.37, "O": 68.4, "Si": 9.79, "Ta": 10.43}, "how_its_cells_were_made": "The learned potential PET-MAD-S 1.6 cooled 6 melts of about 99 atoms (starting temperature 4400 to 4500 K) at 96 to 99 K/ps, with its pressure corrected to DFT's, to 45% of their starting temperature, and then to 300 K in a few ps. VASP, in r²SCAN+rVV10 without spin, then relaxed each glass's atoms and volume at 0 K. Springs kept the hot anions from pairing. So fast a quench leaves more disorder than a real glass has, and the composition may really crystallise or unmix.", "cell": "Number 1 of 6. One cell's values scatter about the glass's.", "atoms_in_the_cell": {"Hf": 11, "O": 67, "Si": 10, "Ta": 10}, "structure": {"method": "A learned potential's quench, last relaxed in r²SCAN+rVV10 by our DFT code.", "cubic_cell_side_angstrom": 11.062, "positions_angstrom": {"Hf": [[0.01, 10.34, 1.31], [3.42, 9.71, 7.05], [8.53, 2.78, 2.67], [8.81, 8.0, 2.4], [0.98, 0.23, 9.54], [7.69, 3.35, 10.02], [2.99, 4.73, 0.02], [6.24, 8.71, 7.99], [9.63, 8.98, 9.84], [8.93, 7.75, 6.04], [10.18, 5.24, 4.76]], "O": [[5.09, 8.46, 6.24], [0.72, 0.47, 5.62], [4.77, 4.67, 0.89], [8.98, 2.9, 0.67], [8.73, 6.95, 4.27], [5.58, 2.66, 10.4], [4.47, 3.38, 3.14], [0.56, 0.51, 2.92], [6.77, 2.28, 1.86], [3.06, 2.69, 0.68], [1.58, 2.32, 7.26], [0.04, 6.94, 5.32], [4.99, 2.25, 7.88], [2.05, 10.34, 8.24], [10.52, 1.01, 0.2], [4.52, 8.62, 3.71], [2.04, 8.7, 5.97], [10.42, 6.59, 2.26], [3.73, 4.82, 5.17], [7.5, 9.12, 6.02], [5.17, 7.58, 1.37], [7.51, 7.09, 7.55], [6.41, 7.72, 9.79], [3.37, 0.61, 6.18], [4.49, 0.87, 1.27], [1.08, 8.77, 1.86], [10.02, 4.11, 2.98], [7.41, 4.07, 3.77], [6.36, 5.3, 6.11], [5.6, 11.06, 4.78], [2.87, 8.42, 11.04], [5.29, 6.07, 3.5], [5.56, 2.73, 5.35], [2.33, 4.51, 2.05], [1.86, 7.12, 8.96], [7.36, 0.92, 6.66], [9.7, 3.43, 9.5], [7.24, 8.93, 3.29], [1.9, 0.17, 0.43], [10.88, 7.86, 7.54], [7.99, 9.68, 8.61], [0.34, 5.15, 8.29], [1.45, 6.29, 0.56], [7.82, 1.34, 9.49], [3.5, 1.13, 9.78], [0.28, 3.82, 0.56], [9.27, 9.26, 0.69], [10.38, 9.35, 5.61], [10.75, 3.82, 6.02], [10.23, 10.71, 8.68], [2.18, 2.38, 4.64], [4.08, 6.32, 10.2], [2.94, 7.06, 2.43], [1.02, 5.0, 3.92], [7.68, 7.06, 1.14], [0.36, 9.58, 10.45], [9.9, 9.73, 3.05], [8.98, 5.61, 6.43], [9.77, 1.86, 7.45], [10.23, 7.09, 9.78], [9.17, 1.34, 3.92], [7.09, 4.93, 10.95], [4.11, 8.47, 8.62], [7.45, 4.34, 8.29], [0.65, 2.28, 9.58], [3.37, 3.78, 9.38], [5.3, 10.58, 7.6]], "Si": [[0.32, 6.71, 8.7], [2.06, 7.72, 1.21], [3.18, 1.08, 0.34], [4.49, 7.3, 2.79], [10.47, 2.63, 10.81], [0.53, 8.29, 6.06], [7.55, 5.48, 7.2], [3.24, 7.62, 9.68], [1.96, 1.44, 5.96], [4.33, 2.5, 9.31]], "Ta": [[6.16, 6.55, 0.13], [6.03, 9.28, 4.66], [5.73, 4.49, 4.56], [2.71, 4.01, 3.92], [0.42, 5.1, 1.96], [5.08, 2.75, 1.38], [8.57, 0.52, 8.09], [11.02, 3.27, 7.82], [5.51, 1.16, 6.4], [10.49, 0.03, 4.25]]}}, "density": {"method": "The volume that VASP's r²SCAN+rVV10 gave after the learned potential's quench.", "known_error": "It was 4% from the measured density (root mean square) in 45 oxide glasses and dense films.", "g_per_cm3": 6.29}, "thermal_conductivity": {"method": "Calculated by the harmonic theory of Allen and Feldman, in r²SCAN+rVV10 without spin, by our plane-wave PAW DFT code. That relaxed the cell's atoms again at its volume, to 0.003 eV/Å, and found its force constants by perturbation theory, at 500 eV and Γ. They were interpolated to 4×4×4 wavevectors, with the long-ranged forces of the Born charges. A mode's diffusivity sums its couplings to the others by the heat flux, and we gave that sum's delta function a Gaussian's standard deviation of 1.3 meV, which is four spacings of the lower half of the modes. The modes have Bose–Einstein statistics, and the structure is frozen at every temperature. Anharmonicity, the long free paths of sound waves, any electrons' heat and a film's interfaces are left out.", "known_error": "It usually reads low, and it failed its check on films. For about 55 bulk oxide glasses at room temperature, it gave a median 0.8 of the measured value, and 0.65 to 1.1 for eight in ten. About a quarter of those were measured as diffusivities, which we multiplied by our own heat capacities. For 19 oxide and nitride films the median was 0.8 too, but that range was 0.5 to 1.6, and it predicted the changes between one laboratory's films no better than assuming none. In–Zn and In–Ga–Zn oxides read 0.45 to 0.75, and no oxide of Hf or Zr could be checked. Other temperatures are nearly unchecked, and the cold values can be much lower still, as Si₃N₄'s was at 100 K.", "at_300_k_w_per_m_k": 0.599, "along_x_y_and_z_at_300_k_w_per_m_k": [0.621, 0.576, 0.601], "by_temperature_w_per_m_k": {"100 K": 0.314, "150 K": 0.42, "200 K": 0.498, "250 K": 0.556, "300 K": 0.599, "400 K": 0.659, "500 K": 0.696, "600 K": 0.72}}, "dielectric_response": {"method": "Perturbation theory in r²SCAN+rVV10 by our DFT code, on a shifted 2×2×2 mesh, with the ions' part from the harmonic modes at Γ. One soft mode can dominate that part in a cell.", "known_error": "These weren't themselves checked against measurements. In 356 oxide cells both constants were a median 2% above those of a method in VASP, whose static constant erred by about 25% against measured oxides. That one was 1.6 to 1.8 times too high for five of nine films with much La or Zr, and only 0.4 to 0.6 of the four highest measured constants, those of Nb₂O₅, SrTa₂O₆, LaLuO₃ and a bismuth borate.", "electronic_dielectric_constant": 3.5, "static_dielectric_constant": 12.1, "mean_born_charges_e": {"Hf": 4.93, "O": -2.19, "Si": 3.64, "Ta": 5.63}}, "run_times": ["r²SCAN+rVV10 relaxation, perturbation theory with a field and Allen–Feldman sums in our DFT code (98 atoms): 621 s on 16 vCPUs (AMD EPYC)."]}